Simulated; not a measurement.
{"formula": "Y2FeGa6", "space_group": "Fm-3m", "property": "relaxed structure and formation energy", "method": {"name": "r²SCAN", "program": "dft", "known_error": "On magnetic metals in our tests, it missed measured formation enthalpies by 0.08 eV per atom and volumes by 2% on average. Its competing phases and elements may have used any of our builds. Put on one zero, their energies agreed within 0.13 meV per atom in nine of ten, but about one magnetic run in fifty ended in another state."}, "notes": ["A learned potential took the relaxation's first steps, and DFT finished it. No distortion of lower symmetry was looked for, except any that an order of spins or orbitals brings, so the crystal may be unstable against one.", "The hull is built from a list of measured and predicted phases of these elements, in the same method. Most of those were relaxed by a learned potential and then loosely by DFT, which in a few left the potential's cell as it was.", "In our tests the cohesive energies of 22 transition metals missed by 0.4 eV per atom on average, and a compound carries its elements' errors in proportion.", "The states at the Fermi level are averaged over about 0.1 eV.", "The formation energy is relative to hcp Y (ferromagnetic in r²SCAN, unlike the real metal; the moments lower that metal by about 40 meV per Y atom), ferromagnetic bcc Fe and α-Ga.", "Our list of phases has no other structure of this formula, so none was compared.", "r²SCAN puts the magnetic metals Cr, Fe and Co too low in energy beside many of their compounds, so one that has been made can seem unstable, most of all where that element is among its competing phases. In our tests, the formation energies of CoSb, Co₂P, Zr₂Co, HfCo₂, FeGe, FeSi and Cr₃Si lay about 0.1 to 0.2 eV per atom above measured ones, but those of Pt's alloys with Cr or Fe (CrPt₃, FePt, FePt₃ and Fe₃Pt) lay about as far below.", "r²SCAN can give a metal moments that are too large, or that the real one lacks, and can choose the wrong order."], "values": {"formation_energy_eV_per_atom": -0.529, "energy_above_hull_meV_per_atom": 23, "cohesive_energy_eV_per_atom": 3.86, "band_gap_eV": 0.0, "states_at_fermi_level_per_eV_per_atom": 0.32, "unenhanced_sommerfeld_coefficient_mJ_per_K2_per_mol_of_atoms": 0.75, "density_g_per_cm3": 6.66, "volume_Å3_per_atom": 18.05, "magnetic_order": "ferromagnetic", "kind_of_order_is_decided_in_this_method": true, "net_moment_μB_per_formula_unit": 2.21, "dimensions_of_bonding": 3, "is_polar": false, "nearest_neighbours_Å": {"Fe–Ga": 2.43, "Y–Ga": 3.07}, "neighbours": {"Y": "12 Ga at 3.07 Å [cuboctahedron]", "Fe": "6 Ga at 2.43 Å [octahedron]", "Ga": "1 Fe at 2.43 Å, 4 Ga at 2.68 Å and 4 Y at 3.07 Å"}, "shortest_distances_of_other_pairs_Å": {"Y–Fe": 3.75}, "lowest_mixture_of_other_formulas": [{"formula": "YGa2", "space_group": "P6/mmm", "share_of_atoms": 0.633, "formation_energy_eV_per_atom": -0.773, "structure_is_from": "the Materials Project"}, {"formula": "FeGa3", "space_group": "P4_2/mnm", "share_of_atoms": 0.222, "formation_energy_eV_per_atom": -0.103, "structure_is_from": "the Materials Project"}, {"formula": "YFe5Ga7", "space_group": "Imm2", "share_of_atoms": 0.144, "formation_energy_eV_per_atom": -0.271, "structure_is_from": "Alexandria"}], "energy_above_that_mixture_meV_per_atom": 23}, "structure": {"cell": {"a": 8.662}, "sites": [["Y", "8c", 0.25, 0.25, 0.25], ["Fe", "4a", 0, 0, 0], ["Ga", "24e", 0.2809, 0, 0]], "relaxed_in": "r²SCAN", "before_relaxation": {"source": "a guess, made by putting other elements into another crystal's structure, and relaxing or resizing it with learned potentials", "space_group": "Fm-3m", "cell": {"a": 8.663}, "sites": [["Y", "8c", 0.25, 0.25, 0.25], ["Fe", "4a", 0, 0, 0], ["Ga", "24e", 0.2813, 0, 0]]}}, "notes_on_the_results": {"notes": ["The relaxed crystal is itself among the listed phases, one built by analogy with a form of Tb₂MnGa₆."]}, "run_times": {"relaxation_and_ground_state": ["The learned potential PET-OMat, first guess at the structure, which DFT may not use (9 atoms): 7 s on 4 vCPUs (AMD EPYC).", "r²SCAN single point, 7 runs: from 5 s (9 atoms, 6×6×6 k-mesh, light settings) to 20 s (18 atoms, 108 k-points, spin-polarised, light settings) on 4 vCPUs (AMD EPYC), summing to 72 s.", "r²SCAN single point, 6 runs (spin-polarised): from 8 s (18 atoms, 108 k-points, light settings) to 32 s (36 atoms, 128 k-points) on 16 vCPUs (AMD EPYC), summing to 88 s.", "r²SCAN relaxation, 3 runs (spin-polarised): from 8 s (9 atoms, 6×6×6 k-mesh, 4 steps) to 42 s (36 atoms, 100 k-points, 4 steps) on 16 vCPUs (AMD EPYC), summing to 66 s.", "r²SCAN single point with band energies (9 atoms, 8×8×8 k-mesh, bands at 68 k-points, spin-polarised): 10 s on 16 vCPUs (AMD EPYC).", "Together these used 49 vCPU-minutes."]}}